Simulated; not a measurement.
{"formula": "In4Se3", "space_group": "Pnnm", "property": "sound speeds, the Debye temperature, and rough estimates of the thermal conductivity", "method": {"name": "Christoffel's equation for sound, starting from the crystal as relaxed in revPBE", "program": "dft", "run_in": "revPBE", "by_quantity": ["Debye temperature, longitudinal speed of sound, transverse speed of sound: revPBE, from the elastic constants"], "in_general": "The elastic constants, from strained cells in the ground state's own method, give the speeds and the Debye temperature. Cahill's model gives the conductivity of a glass, and Slack's formula a rough one for the crystal, with no scattering calculated and the anharmonicity guessed from Poisson's ratio. In our test on 51 measured crystals, with r²SCAN's elastic constants, Slack's was typically off by a factor of 2.6, either way. The ground state's own program gives the stresses. Our own scripts fit the elastic constants to them, and apply the published formulas."}, "structure": {"cell": {"a": 12.746, "b": 16.326, "c": 4.189}, "sites": [["In", "4g", 0.032, 0.1927, 0], ["In", "4g", 0.1145, 0.4263, 0], ["In", "4g", 0.1462, 0.0432, 0], ["In", "4g", 0.1582, 0.711, 0], ["Se", "4g", 0.3478, 0.4401, 0], ["Se", "4g", 0.3496, 0.1024, 0], ["Se", "4g", 0.3559, 0.773, 0]], "relaxed_in": "revPBE", "starting_structure": "a calculated one from the Materials Project"}, "values": {"longitudinal_sound_speed_of_a_polycrystal_in_km/s": 2.32, "shear_sound_speed_of_a_polycrystal_in_km/s": 1.41, "Debye_mean_of_the_sound_speeds_in_km/s": 1.53, "highest_sound_speed_in_any_direction_in_km/s": 2.97, "lowest_sound_speed_in_any_direction_in_km/s": 1.0, "acoustic_impedance_of_a_polycrystal_in_MRayl": 12.3, "Debye_temperature_from_the_elastic_constants_in_K": 144, "least_lattice_thermal_conductivity_at_300_K_by_Cahill's_model_in_W/(m_K)": 0.29, "lattice_thermal_conductivity_at_300_K_by_Slack's_formula_in_W/(m_K)": 0.7}, "notes_on_the_results": {"notes": ["Sound, from the elastic constants by the DFT code's revPBE: in a polycrystal 2.32 km/s lengthwise and 1.41 in shear, from a bulk modulus of 14.4 GPa, a shear modulus of 10.6 GPa and a density of 5.30 g/cm³. Its acoustic impedance is 12.3 MRayl.", "The three waves' speeds in km/s are 2.69, 1.45 and 1.40 along a; 1.62, 1.55 and 1.45 along b; 2.97, 1.55 and 1.40 along c. Over all directions they range from 1.00 to 2.97.", "Debye temperature: 144 K, from a mean speed of 1.53 km/s, which is over the single crystal's directions and weights the slowest waves most.", "Cahill's model gives 0.29 W/(m K) at 300 K for the conductivity that its lattice would have as a glass, which is roughly the least that it could have.", "Slack's formula gives 0.66 W/(m K) at 300 K, for 28 atoms in the primitive cell and a Grüneisen parameter of 1.31, which is only guessed from Poisson's ratio, 0.21. No scattering of phonons was calculated."]}, "run_times": {"this_calculation": ["revPBE relaxation in a fixed cell for the elastic constants, 7 runs (28 atoms, 300 k-points): from 2.1 min (3 steps) to 18 min (7 steps) on 16 vCPUs (AMD EPYC), summing to 71 min.", "revPBE single point for the elastic constants (28 atoms, 300 k-points): 48 s on 16 vCPUs (AMD EPYC).", "Together these used 19 vCPU-hours."]}}